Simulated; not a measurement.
{"formula": "Sc5Sb2Te2", "space_group": "Cmce", "property": "magnetic ground state among collinear orders", "method": {"name": "r²SCAN", "program": "dft", "known_error": "On metals with no moment on V to Ni or in an f shell in our tests, it told rightly whether a magnet has a net moment or is an antiferromagnet in 4 of 7, gave moments to 7 of 18 that have no magnetic order, and made weak magnets' moments several times too large. Its competing phases and elements may have used any of our builds. Put on one zero, their energies agreed within 0.13 meV per atom in nine of ten, but about one magnetic run in fifty ended in another state."}, "notes": ["The moments are spins alone, and a site's is that within a sphere whose radius is about 0.4 of its atom's shortest bond.", "A label such as Sc1 counts that element's sites, in the structure's order.", "The values with spin–orbit coupling rest on a further run, with no atom moved and the spins started along c. All the others leave it out."], "caution": "Some of these results are doubtful; see the notes after them.", "values": {"magnetic_order": "ferromagnetic", "kind_of_order_is_decided_in_this_method": false, "net_moment_μB_per_formula_unit": 0.61, "magnetisation_T": 0.033, "site_moments_μB": {"Sc1": 0.09, "Sc2": 0.07}, "spin_polarisation_at_fermi_level_percent": -23, "with_spin_orbit": {"net_spin_moment_μB_per_formula_unit": 0.54}, "without_it_on_the_same_k_points": {"net_spin_moment_μB_per_formula_unit": 0.51}, "list_of_orders": [{"order": "parallel spins", "energy_meV_per_magnetic_atom": 0}, {"order": "no moments", "energy_meV_per_magnetic_atom": 0.2}]}, "structure": {"cell": {"a": 14.473, "b": 7.691, "c": 7.686}, "sites": [["Sc", "4a", 0, 0, 0], ["Sc", "16g", 0.1337, 0.154, 0.343], ["Sb", "8f", 0, 0.1477, 0.6445], ["Te", "8d", 0.2008, 0, 0]], "relaxed_in": "r²SCAN", "starting_structure": "a calculated one from the Alexandria database"}, "ground_state": {"method": "r²SCAN", "program": "dft", "energy_above_hull_meV_per_atom": 90}, "notes_on_the_results": {"notes": ["By their coarse meshes of k-points, the list's energies can be several meV off.", "The polarisation is averaged over about 0.1 eV, and is negative since it favours the minority spin.", "The magnetic order is undecided, since the lowest states are too close to rank with confidence. One of them has no moments, and the values are for another. The pairs that Te bridges at over 140° are Sc–Te–Sc at 5.56 to 5.84 Å (141 to 145°). DFT often gives a metal weak moments that the real one lacks, so this one's may not be real.", "This is the lowest state found from eight collinear starts. The list's distances and energies, per Sc, are from rougher runs with fewer k-points, on the structure relaxed from parallel spins. With the two compared states relaxed and with the full k-points, the best other state lies 0.4 meV per Sc higher."]}}